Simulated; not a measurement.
{"formula": "NaCe(CO3)2", "space_group": "Pmc2_1", "property": "magnetic ground state among collinear orders", "method": {"name": "r²SCAN+U (U = 1 eV on Ce)", "program": "dft", "known_error": "On oxides and halides of Ce and uranium we have tested it on only two measured magnets, which are too few to give its error."}, "notes": ["The moments are spins alone, and a site's is that within a sphere whose radius is about 0.4 of its atom's shortest bond.", "The electrons with a U may settle in several states, and this is the lowest that a search found in this cell. The moment on Ce is the spin alone, without the orbital moment, which opposes the spin and is usually larger.", "In our tests on UO₂, CeO₂ and CeF₃, the gap in r²SCAN+U was about 1 to 3 eV too narrow (against the measured gaps in Chen and Kaltsoyannis, J. Phys. Chem. C 126, 11426, 2022; Lukens et al., Chemical Science, 2023; and Itoh et al., Journal of Luminescence, 2009)."], "caution": "Some of these results are doubtful; see the notes after them.", "structure": {"cell": {"a": 5.15, "b": 6.409, "c": 7.125}, "sites": [["Na", "2a", 0, 0.0226, 0], ["Ce", "2b", 0.5, 0.3645, 0.2964], ["C", "2a", 0, 0.4677, 0.9689], ["C", "2b", 0.5, 0.0865, 0.7161], ["O", "2a", 0, 0.3553, 0.3853], ["O", "2b", 0.5, 0.2688, 0.6386], ["O", "4c", 0.2185, 0.3788, 0.0052], ["O", "4c", 0.2876, 0.009, 0.2528]], "relaxed_in": "r²SCAN+U (U = 1 eV on Ce)", "starting_structure": "a calculated one from the Materials Project"}, "values": {"magnetic_order": "ferromagnetic", "kind_of_order_is_decided_in_this_method": false, "net_moment_μB_per_formula_unit": 1.0, "magnetisation_T": 0.099, "site_moments_μB": {"Ce": 0.96}, "list_of_orders": [{"order": "parallel spins", "energy_meV_per_magnetic_atom": 0}, {"order": "spins opposed in none of the Ce–Ce pairs at 3.96 Å, none at 5.15 Å, all at 5.88 Å and all at 6.41 Å", "energy_meV_per_magnetic_atom": 0.0}, {"order": "spins opposed in none of the Ce–Ce pairs at 3.96 Å, all at 5.15 Å, none at 5.88 Å and none at 6.41 Å", "energy_meV_per_magnetic_atom": 0.0}, {"order": "spins opposed in half of the Ce–Ce pairs at 3.96 Å, none at 5.15 Å, half at 5.88 Å and none at 6.41 Å", "energy_meV_per_magnetic_atom": 0.1}]}, "ground_state": {"method": "r²SCAN+U", "program": "dft", "energy_above_hull_meV_per_atom": 0}, "notes_on_the_results": {"notes": ["By their coarse meshes of k-points, the list's energies can be several meV off.", "The lowest orders that were compared lie within 1 meV per magnetic atom of each other, so in this method the crystal would order only below about 10 K, if at all, unless other pairs of spins couple more strongly.", "The magnetic order is undecided, since the lowest states are too close to rank with confidence. One of them has opposed spins and no net moment, and the values are for another. The pairs that O bridges at over 140° are Ce–O–Ce at 5.15 Å (152°).", "This is the lowest state found from 13 collinear starts. The list's distances and energies, per Ce, are from rougher runs with fewer k-points, on the structure relaxed from parallel spins. The gap depends on the order: in r²SCAN+U and on the same k-points, another state, with opposed spins and no net moment, has a gap that is 0.06 eV wider. The list leaves out further states, from +0.1 up."]}}